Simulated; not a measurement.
{"formula": "Ni2RhCu6", "space_group": "P-6m2", "property": "magnetocrystalline anisotropy and orbital moments", "method": {"name": "r²SCAN with spin–orbit coupling, in the projected form, by second variation, summed by tetrahedra", "program": "dft", "known_error": "On 20 ferromagnetic metals in our tests, given their measured structures and orders, it had the measured easy direction for 16 and the anisotropy constant within a factor of two for 10, but another order can reverse its sign. r²SCAN has no unique form for spins that can tilt. On 60 random magnets with small cells, in the DFT code but with smearing, older PAW data and coarser k-meshes, the spin–orbit part in its multicollinear form, which we trust less, differed from the projected form's by a median of 21%, and had the other sign for 6. In the projected form, second variation came within 10% of self-consistent runs for 56 of the 58 of those that had both."}, "notes": ["The anisotropy is for 0 K, and includes the dipolar energy. We haven't tested the orbital moments against measurements."], "caution": "The crystal's structure or ground state is in some doubt; see the notes after the results.", "values": {"anisotropy_constant_MJ_per_m3": 0.43, "anisotropy_energy_meV_per_magnetic_atom": 0.094, "easy_axis": "c", "direction_is_clear_of_the_k_point_error": true, "orbital_moments_μB": {"spins along c": {"Ni": 0.042, "Rh": -0.002}, "spins along a": {"Ni": 0.031, "Rh": 0.042}}}, "structure": {"cell": {"a": 2.532, "c": 19.005}, "sites": [["Ni", "2g", 0, 0, 0.3312], ["Rh", "1c", "1/3", "2/3", 0], ["Cu", "2g", 0, 0, 0.1162], ["Cu", "2h", "1/3", "2/3", 0.2247], ["Cu", "2h", "1/3", "2/3", 0.4373]], "relaxed_in": "r²SCAN", "starting_structure": "a calculated one from the Alexandria database"}, "ground_state": {"method": "r²SCAN", "program": "dft", "energy_above_hull_meV_per_atom": 95, "magnetic_order": "antiferromagnetic", "kind_of_order_is_decided_in_this_method": false}, "notes_on_the_results": {"notes": ["In the calculated order, spins are parallel out to 5.06 Å, and opposed in all of the Ni–Ni pairs at 6.42 Å and in all of the Ni–Rh pairs at 6.46 Å. The real crystal's pattern can be another.", "Spin–orbit coupling is added to the collinear state by second variation. In r²SCAN the spin moments within atomic spheres are Ni ±0.34, Rh ±0.23 μB. The magnetic atoms are taken to be those of Ni and Rh.", "The easy axis is c. Spins at right angles to it, along a, cost 0.094 meV per magnetic atom more, so K = 0.43 MJ/m³, to within about 0.10 from the k-points and how they are summed.", "In meV per magnetic atom, the energy along a less that along c is made of +0.050 from spin–orbit coupling in second variation with smearing, +0.046 from removing the smearing and −0.002 from the dipolar fields between the atoms (without a sample's shape). Half the change in each element's spin–orbit energy is Ni +0.001, Rh +0.039, Cu +0.003. That splits what two elements cause together equally between them, and would add up to the first part if second order were exact. The shares leave out what removing the smearing adds, so they are at best a rough guide to which element causes the anisotropy.", "Orbital moments are means over a site's atoms, projected on orthogonalised (Löwdin) atomic orbitals, in second variation, and positive where parallel to the atom's spin.", "The dipolar part is summed over the spin density of the run without spin–orbit coupling. It leaves out each atom's field on itself, taking an atom to be all the points that lie nearest to it.", "In its projected form, r²SCAN sees the spin density only along the direction that is being tested, so a tilt of the spins away from that direction has no exchange field.", "The moments in this calculation differ from the ground state's by up to 0.14 μB, so it may be in another electronic state, with another anisotropy.", "The finest k-mesh has 6,075 points. The directions' energies are summed on it by tetrahedra, which have no smearing but converge more slowly with the k-mesh. The density, the spin and orbital moments and the elements' shares have a Gaussian smearing of 0.1 eV. The PAW data and the cutoff, of 528 eV, are the defaults of the DFT code.", "The remaining notes are on the crystal's structure and ground state.", "The magnetic order is undecided, since the lowest states are too close to rank with confidence. DFT often gives a metal weak moments that the real one lacks, so this one's may not be real.", "The ground state leaves out spin–orbit coupling, which is strong on Rh, and can change or remove the moments, and with them the order and any gap."]}, "run_times": {"this_property": ["r²SCAN single point (18 atoms, 225 k-points, spin-polarised): 93 s on 8 vCPUs (Intel Xeon).", "NumPy and SciPy, dipolar sum over the spin density: 10 s on 8 vCPUs (Intel Xeon).", "r²SCAN single point with force-theorem magnetic anisotropy, continued from the converged state, 3 runs (18 atoms, 225 k-points, spin-polarised): from 3.8 min to 28 min (6,075-point k-mesh for the non-self-consistent bands) on 8 vCPUs (Intel Xeon), summing to 48 min.", "Together these used 6.6 vCPU-hours."]}}